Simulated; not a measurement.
{"formula": "Sr2Cr2O7", "space_group": "C2/m", "property": "altermagnetism and spin splitting", "method": {"name": "r²SCAN+U (U = 1 eV on Cr)", "program": "dft", "known_error": "Its classing of a given order agreed with a second analysis for all 137 antiferromagnets in our tests, so it is as sure as the calculated order and structure."}, "notes": ["These values belong to the calculated collinear order, which may well not be the real one, and another order would have others.", "The remaining notes are on the crystal's structure and ground state.", "r²SCAN+U can choose the wrong magnetic order, or give one to a crystal that really has none."], "caution": "The crystal's structure or ground state is in some doubt; see the notes after the results.", "structure": {"cell": {"a": 7.509, "b": 9.755, "c": 4.964, "beta": 100.71}, "sites": [["Sr", "4g", 0, 0.3025, 0], ["Cr", "4i", 0.216, 0, 0.4175], ["O", "2c", 0, 0, 0.5], ["O", "4i", 0.3661, 0, 0.7117], ["O", "8j", 0.2366, 0.1421, 0.2338]], "relaxed_in": "r²SCAN+U (U = 1 eV on Cr)", "starting_structure": "a calculated one from the Alexandria database"}, "values": {"is_altermagnet": false, "largest_spin_moment_within_a_sphere_μB": 0.79}, "ground_state": {"method": "r²SCAN+U", "program": "dft", "energy_above_hull_meV_per_atom": 110, "magnetic_order": "antiferromagnetic", "kind_of_order_is_decided_in_this_method": false}, "notes_on_the_results": {"notes": ["In the calculated order, spins are parallel out to 4.19 Å, and opposed in all of the Cr–Cr pairs at 4.77 Å and in all at 4.96 Å. The real crystal's pattern can be another.", "It isn't an altermagnet, since a translation takes one spin's atoms to the other's, which makes the two spins' bands the same at every k-point. None of the orders that were searched is one.", "The remaining notes are on the crystal's structure and ground state.", "The magnetic order is undecided, since the lowest states are too close to rank with confidence.", "The gap depends on the order: in r²SCAN+U and on the same k-points, another state, with a net moment of 2.0 μB per formula unit, has a gap that is 0.25 eV narrower.", "In its magnetic order, a distortion shifts atoms by up to 0.02 Å, which is averaged out in the structure that is given.", "In our tests on oxides of tetravalent or pentavalent Cr, so narrow a gap in r²SCAN with a U was typically a quarter of HSE06's. So it may be several times too narrow, though the only one that we could set against measurement was too wide."]}}